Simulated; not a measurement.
{"formula": "Sn", "space_group": "P6/mmm", "property": "electric field gradients and quadrupole couplings", "method": {"name": "r²SCAN", "program": "dft", "known_error": "In our tests on 74 crystals, 83 quadrupole couplings of various elements lay typically 10% from the measured ones, and within 25% four times in five, though small ones can be far off."}, "notes": ["The gradients are for atoms at rest. Vzz is the tensor's principal value of largest size.", "Spin–orbit coupling is left out, which can move the gradients at and beside Sn. In our tests it moved some heavy elements' by next to nothing, and Bi's in Bi₂Se₃ by over half.", "The remaining notes are on the crystal's structure and ground state.", "r²SCAN puts grey tin, the reference for Sn, about 0.1 eV per atom too far below white tin, the metal (against the real difference in Mehl et al., arXiv:2010.07168). So a metal's formation energy can be about 0.1 eV too high for each Sn atom, as our fit to measured intermetallics also finds, with a wide scatter. That changes its energy above the hull only where elemental Sn is a competing phase."], "caution": "The crystal's structure or ground state is in some doubt; see the notes after the results.", "values": {"sites": {"Sn": {"Vzz_1e21_V_per_m2": -8.26, "asymmetry": 0.0, "Vzz_axis": "along c (towards a neighbouring Sn)"}}}, "structure": {"cell": {"a": 3.241, "c": 3.025}, "sites": [["Sn", "1a", 0, 0, 0]], "relaxed_in": "r²SCAN", "starting_structure": "a calculated one from the Open Quantum Materials Database"}, "ground_state": {"method": "r²SCAN", "program": "dft", "energy_above_hull_meV_per_atom": 136, "magnetic_order": "none"}, "notes_on_the_results": {"notes": ["By Löwdin's projections, Sn's p orbital along the axis of Vzz holds 0.85 electrons, and the two across it 0.78 each on average. These counts move charge from anions to cations, so they compare only between sites with like neighbours, and to about 0.03 electron. In our tests an imbalance of under 0.2 electron followed the gradient poorly.", "The remaining notes are on the crystal's structure and ground state.", "The crystal's relaxation began in space group Cmce with 4 atoms in the primitive cell, and ended within 0.03 Å of the higher symmetry of space group P6/mmm.", "Another structure of this formula, a measured one (COD 9008568) in space group Fd-3m, lies 135 meV per atom below the crystal."]}, "run_times": {"this_property": ["r²SCAN single point with electric field gradients, 2 runs (1 atom): 11 s (16,875 k-points) and 18 s (42,772 k-points) on 4 vCPUs (Intel Xeon).", "r²SCAN single point (1 atom, 8,800 k-points): 7 s on 4 vCPUs (Intel Xeon).", "Together these used 2.4 vCPU-minutes."]}}